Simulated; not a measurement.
{"material": "amorphous W₄₉Zn₂₉Al₂₂", "nominal_atomic_percent": {"Al": 22.0, "W": 49.0, "Zn": 29.0}, "how_its_cells_were_made": "The learned potential PET-MAD-S 1.6 cooled 6 melts of about 100 atoms (starting temperature 2700 to 3000 K) at 30 to 95 K/ps, with its pressure corrected to DFT's, to 45% of their starting temperature, and then to 300 K in a few ps. VASP, in r²SCAN at one k-point, without spin, then relaxed each glass's atoms and volume at 0 K. So fast a quench leaves more disorder than a real glass has, and the composition may really crystallise or unmix.", "cell": "Number 5 of 6. One cell's values scatter about the glass's.", "atoms_in_the_cell": {"Al": 22, "W": 49, "Zn": 29}, "structure": {"method": "A learned potential's quench, relaxed in r²SCAN by VASP.", "cubic_cell_side_angstrom": 11.582, "positions_angstrom": {"Al": [[5.84, 4.41, 0.29], [0.64, 10.22, 8.08], [1.03, 5.01, 9.1], [4.3, 9.48, 4.71], [7.19, 3.84, 3.66], [6.01, 6.5, 4.76], [1.59, 1.13, 7.67], [6.75, 2.03, 7.65], [1.67, 3.8, 11.55], [11.36, 2.24, 5.77], [5.31, 0.04, 6.65], [11.54, 3.97, 1.86], [9.77, 9.81, 8.95], [4.92, 11.44, 0.01], [5.46, 0.05, 3.33], [2.34, 6.93, 10.6], [0.95, 4.54, 4.41], [7.33, 10.63, 4.94], [5.99, 8.92, 11.41], [1.36, 10.6, 1.2], [8.17, 3.78, 10.85], [0.88, 1.14, 2.94]], "W": [[2.42, 5.58, 1.8], [3.37, 9.23, 11.14], [6.53, 8.59, 3.05], [1.69, 3.61, 6.85], [4.12, 2.45, 6.93], [2.69, 8.48, 8.44], [8.33, 5.53, 5.58], [3.97, 2.4, 11.44], [10.23, 9.43, 6.36], [4.84, 7.22, 9.55], [7.93, 1.04, 3.06], [8.78, 2.98, 5.85], [1.53, 6.23, 6.65], [4.99, 10.1, 9.1], [10.76, 3.13, 11.0], [10.79, 7.02, 5.44], [4.69, 1.12, 9.19], [3.08, 10.6, 7.02], [9.34, 5.85, 0.83], [4.28, 9.68, 2.0], [5.71, 4.03, 9.12], [8.16, 4.22, 8.14], [2.5, 11.29, 9.85], [7.2, 10.77, 1.43], [9.13, 6.97, 7.92], [7.3, 8.56, 9.0], [7.41, 10.98, 10.25], [10.02, 5.21, 9.67], [2.36, 1.77, 5.09], [0.19, 6.14, 0.06], [8.07, 8.2, 5.7], [6.51, 6.47, 7.52], [0.62, 9.18, 10.6], [5.92, 4.23, 6.22], [7.33, 6.32, 10.5], [7.66, 11.04, 7.64], [8.73, 1.6, 9.28], [0.03, 7.54, 8.42], [1.93, 8.03, 1.59], [3.69, 5.27, 7.99], [10.89, 8.51, 1.26], [6.85, 6.24, 1.99], [4.6, 6.94, 0.83], [10.75, 4.85, 6.89], [11.05, 2.75, 8.49], [3.87, 7.31, 6.3], [3.52, 4.76, 5.03], [5.84, 9.01, 6.77], [8.28, 8.38, 0.97]], "Zn": [[6.65, 1.6, 5.24], [10.3, 11.37, 2.2], [2.65, 3.11, 2.65], [9.94, 4.66, 3.79], [10.24, 0.43, 7.4], [1.37, 1.4, 0.18], [4.82, 4.65, 2.64], [2.47, 10.81, 3.8], [4.08, 7.22, 3.37], [1.34, 8.79, 6.0], [4.71, 2.55, 4.13], [0.09, 9.18, 3.75], [9.6, 0.21, 5.02], [10.25, 2.17, 3.42], [6.52, 1.88, 10.92], [3.74, 4.95, 10.72], [8.79, 3.34, 1.72], [1.84, 7.03, 4.18], [8.82, 1.22, 0.39], [9.78, 7.74, 10.46], [9.03, 7.08, 3.32], [0.66, 11.23, 5.53], [9.12, 9.59, 3.45], [2.67, 2.93, 9.23], [9.76, 10.41, 11.44], [5.89, 2.17, 1.76], [11.48, 6.43, 2.77], [3.36, 0.8, 1.96], [11.34, 0.43, 10.02]]}}, "density": {"method": "The volume that VASP's r²SCAN gave after the learned potential's quench.", "known_error": "Against 31 measured amorphous metals it was 3% high on average, and its root-mean-square error in a change was 9%.", "g_per_cm3": 12.3}, "resistivity": {"method": "Calculated by the Kubo–Greenwood formula, in r²SCAN without spin, by our plane-wave PAW DFT code, at 500 eV on a shifted 3×3×3 mesh. The formula's delta function is broadened to a half-width of 0.1 eV at 1/e of its height. The conductivity is averaged over the axes. The structure is VASP's relaxed one, with no thermal motion, so the temperature enters only by the Fermi function. Spin–orbit coupling, localisation beyond the cell, and a real sample's impurities, voids and surfaces are left out.", "known_error": "It narrowly missed our bar on 93 measured amorphous metals with under 40% of Mn, Fe and Co. It was about 10% low on average, and the root-mean-square error of the logarithm was 26% (32% among films), against 53% for one constant. By a split made afterwards, the 71 that are based on transition metals give 21% against 28%, with 83% of clearly different pairs in the right order, where our bar is 85%. All ten that measure over 300 µΩ cm came out at 0.4 to 0.7 of that. Only one of the 93 held nitrogen, and none was a boride or phosphide of an early transition metal.", "cautions": ["Some of these results are doubtful; see the notes after them."], "at_300_k_microohm_cm": 189.0, "at_other_broadenings_microohm_cm": {"0.05 eV": 210.0, "0.2 eV": 181.0, "0.4 eV": 184.0}, "notes_on_the_results": {"cautions": ["In this cell, Bragg reflections are stronger than in most of our glasses, and such partial order can lower the resistivity.", "Among the checked alloys that were calculated at 100 to 200 µΩ cm, one constant did as well as this method (22%), so a small difference from another such alloy may not be real."]}}, "density_of_states": {"method": "Our sums over the same levels, in r²SCAN without spin, by our plane-wave PAW DFT code, each broadened by exp(−x²/s²) with s = 0.15 eV, and counting both spins.", "known_error": "It wasn't checked against measurements. A measured Sommerfeld coefficient is larger than the bare one, by the electrons' coupling to vibrations and spins.", "at_the_fermi_level_per_ev_and_atom": 0.45}, "run_times": ["r²SCAN ground state and Kubo–Greenwood sums in our DFT code (100 atoms): 195 s on 16 vCPUs (AMD EPYC)."]}